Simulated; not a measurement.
{"formula": "Sr3Ce2UN6", "space_group": "C2/m", "property": "electric field gradients and quadrupole couplings", "method": {"name": "r²SCAN", "program": "dft", "known_error": "In our tests on 74 crystals, none a known magnet or with a U, 83 quadrupole couplings lay typically 10% from the measured ones, but small ones can be far off, and in four salts with nearly degenerate d orbitals Fe's Mössbauer splittings were mostly 1.6 to 3 times too large."}, "notes": ["The gradients are for atoms at rest. Vzz is the tensor's principal value of largest size. A coupling is the size of eQVzz/h, for the isotope's tabulated quadrupole moment Q (Stone, IAEA, INDC(NDS)-0833, 2021). A site's number counts its element's sites in the structure's order.", "Spin–orbit coupling is left out, which can move the gradients at and beside Ce and U. In our tests it moved some heavy elements' by next to nothing, and Bi's in Bi₂Se₃ by over half.", "The gradients are those of the magnetic state, whose order, uneven filling of the orbitals or slight distortion can give a site a gradient or an asymmetry that the structure's symmetry forbids. Where it makes a site's atoms differ, the largest is given. An NQR line leaves out the hyperfine field of that order, which would split it.", "The remaining notes are on the crystal's structure and ground state.", "r²SCAN leaves the 4f electron of trivalent Ce at the Fermi level, which can make an insulator a metal. A partly filled 4f shell has several states in r²SCAN, and a calculation can end in one that is up to 0.1 eV per atom above the lowest.", "A partly filled 5f shell has several states in r²SCAN, and a calculation can end in one that is up to 0.1 eV per atom above the lowest, with another gap and another ranking of the magnetic orders. In our tests, r²SCAN's volumes for metals with moments on uranium ran from 4% too small to 7% too large. In our tests against measurement, r²SCAN bound U₂N₃ too strongly, by 0.12 to 0.15 eV per atom, though it had UN's formation energy right.", "DFT can miss strong correlation in the 5f bands of uranium, so the real states at the Fermi level may be quite different.", "r²SCAN can give a metal moments that are too large, or that the real one lacks, and can choose the wrong order."], "caution": "Some of these results are doubtful; see the notes after them.", "values": {"sites": {"Sr1": {"Vzz_1e21_V_per_m2": -8.98, "asymmetry": 0.36, "isotope": "87Sr", "quadrupole_coupling_size_MHz": 66.3, "highest_NQR_line_MHz": 10.9}, "Sr2": {"Vzz_1e21_V_per_m2": -7.32, "asymmetry": 0.02, "isotope": "87Sr", "quadrupole_coupling_size_MHz": 54.0, "highest_NQR_line_MHz": 9.0}, "Ce": {"Vzz_1e21_V_per_m2": null}, "U": {"Vzz_1e21_V_per_m2": null}, "N1": {"Vzz_1e21_V_per_m2": 0.8, "asymmetry": 0.34, "Vzz_axis": "at 48° to its shortest bond (to U)", "isotope": "14N", "quadrupole_coupling_size_MHz": 0.393, "highest_NQR_line_MHz": 0.328}, "N2": {"Vzz_1e21_V_per_m2": 0.92, "asymmetry": 0.26, "Vzz_axis": "at 48° to its shortest bond (to U)", "isotope": "14N", "quadrupole_coupling_size_MHz": 0.453, "highest_NQR_line_MHz": 0.369}}}, "structure": {"cell": {"a": 6.281, "b": 10.88, "c": 6.34, "beta": 109.3}, "sites": [["Sr", "2a", 0, 0, 0], ["Sr", "4g", 0, 0.3345, 0], ["Ce", "4h", 0, 0.1667, 0.5], ["U", "2d", 0, 0.5, 0.5], ["N", "4i", 0.2559, 0, 0.7043], ["N", "8j", 0.2245, 0.344, 0.7054]], "relaxed_in": "r²SCAN", "starting_structure": "a calculated one from the Alexandria database"}, "ground_state": {"method": "r²SCAN", "program": "dft", "energy_above_hull_meV_per_atom": 0, "magnetic_order": "ferrimagnetic", "kind_of_order_is_decided_in_this_method": false}, "notes_on_the_results": {"notes": ["In 10²¹ V/m², Vzz comes out as +17.1 (asymmetry 0.02) at Ce and +28.3 (asymmetry 0.02) at U. That isn't given as a value, since the f shell may be partly filled, and this calculation can't be relied on for which of its orbitals are filled.", "By Löwdin's projections, N1's p orbital along the axis of Vzz holds 1.35 electrons, and the two across it 1.37 each on average; N2's p orbital along the axis of Vzz holds 1.35 electrons, and the two across it 1.37 each on average. These counts move charge from anions to cations, so they compare only between sites with like neighbours, and to about 0.03 electron. In our tests an imbalance of under 0.2 electron followed the gradient poorly.", "At Sr1 and Sr2, a coarser mesh of k-points may change the gradient by up to a quarter, or by 0.04 × 10²¹ V/m² where it is small.", "The remaining notes are on the crystal's structure and ground state.", "The ground state's moments on uranium are the spins alone, without the orbital moments that spin–orbit coupling brings. The real moments on uranium, and their order, may be quite different, and in many such metals they vanish.", "The magnetic order is undecided, since the lowest states are too close to rank with confidence."]}, "run_times": {"this_property": ["r²SCAN single point with electric field gradients, 2 runs (12 atoms, spin-polarised): 2.6 min (10×10×10 k-mesh) and 2.8 min (8×8×8 k-mesh) on 16 vCPUs.", "r²SCAN single point (12 atoms, 8×8×8 k-mesh, spin-polarised): 3.5 min on 16 vCPUs (Intel Xeon).", "Together these used 2.4 vCPU-hours."]}}